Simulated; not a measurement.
{"material": "amorphous Ge₁₉As₁₇S₃₃Se₃₁", "nominal_atomic_percent": {"As": 17.0, "Ge": 19.0, "S": 33.0, "Se": 31.0}, "how_its_cells_were_made": "A learned potential (a NEP) cooled 6 melts of about 100 atoms (starting temperature 1200 K) at 0.7 K/ps, under 0.3 GPa, and another, PET-MAD, annealed them. VASP, in r²SCAN+rVV10 without spin, then relaxed each glass's atoms and volume at 0 K. The melts were cooled under a load, which was chosen to bring six trial glasses near their measured densities. So fast a quench leaves more disorder than a real glass has, and the composition may really crystallise or unmix.", "cell": "Number 6 of 6. One cell's values scatter about the glass's.", "atoms_in_the_cell": {"As": 18, "Ge": 20, "S": 34, "Se": 32}, "structure": {"method": "A learned potential's quench, last relaxed in r²SCAN+rVV10 by our DFT code.", "cubic_cell_side_angstrom": 14.425, "positions_angstrom": {"As": [[5.73, 2.38, 14.38], [7.68, 11.78, 5.17], [4.87, 6.04, 7.16], [11.04, 13.01, 4.5], [7.83, 3.53, 4.43], [12.14, 2.49, 9.8], [6.07, 10.94, 10.52], [14.11, 2.79, 13.12], [13.66, 5.27, 4.94], [12.43, 4.57, 12.6], [8.37, 5.57, 8.27], [9.42, 11.64, 13.2], [7.81, 8.94, 13.47], [1.97, 0.81, 8.74], [13.32, 0.57, 2.82], [1.11, 4.33, 2.04], [6.68, 4.36, 9.7], [8.36, 7.8, 9.35]], "Ge": [[11.21, 8.07, 4.26], [0.37, 1.9, 5.85], [7.78, 6.51, 13.77], [2.92, 1.63, 12.73], [2.12, 7.98, 6.58], [13.01, 11.17, 12.91], [3.96, 13.23, 10.71], [9.53, 1.0, 8.93], [10.93, 12.77, 10.72], [9.95, 9.47, 6.44], [4.52, 12.65, 4.18], [14.42, 7.73, 12.1], [3.92, 14.38, 1.33], [5.3, 7.82, 1.31], [3.74, 10.95, 1.96], [12.96, 11.84, 1.79], [7.25, 1.83, 7.2], [2.77, 6.7, 3.33], [8.32, 3.98, 1.43], [0.83, 7.72, 9.23]], "S": [[7.08, 6.33, 6.61], [7.47, 0.21, 8.76], [11.18, 10.21, 13.69], [0.69, 1.67, 3.65], [5.95, 12.93, 11.66], [10.01, 2.29, 10.68], [9.03, 8.48, 4.65], [1.43, 13.44, 7.49], [11.75, 0.77, 4.46], [4.31, 8.24, 6.89], [11.1, 13.84, 8.78], [13.61, 12.81, 14.28], [12.01, 9.72, 5.53], [9.22, 5.98, 1.0], [9.61, 7.24, 11.2], [5.78, 11.75, 2.53], [9.46, 2.85, 2.94], [8.66, 5.55, 11.92], [13.26, 7.93, 10.21], [5.72, 3.26, 7.96], [13.38, 6.4, 13.56], [2.71, 1.69, 0.55], [1.82, 6.46, 1.36], [13.17, 3.39, 6.22], [1.37, 8.03, 4.48], [7.13, 9.1, 1.22], [4.9, 7.43, 3.48], [12.97, 11.85, 10.79], [6.05, 0.26, 0.71], [13.41, 4.71, 2.77], [14.15, 12.94, 3.33], [4.16, 0.29, 9.04], [1.31, 6.18, 7.68], [3.74, 0.22, 3.54]], "Se": [[10.5, 8.18, 8.3], [11.33, 5.88, 5.18], [3.44, 9.07, 0.59], [10.34, 13.84, 12.72], [1.05, 9.64, 7.87], [2.08, 7.11, 11.16], [5.03, 6.09, 9.56], [1.71, 3.55, 12.05], [8.03, 2.83, 13.79], [5.8, 9.12, 12.18], [2.52, 4.45, 4.02], [5.5, 5.96, 14.26], [5.71, 12.73, 6.21], [2.84, 12.5, 0.44], [6.32, 4.2, 2.67], [13.93, 14.31, 6.81], [13.74, 9.62, 2.26], [9.55, 2.45, 7.06], [10.7, 12.33, 2.19], [9.25, 11.09, 10.84], [0.48, 9.79, 13.11], [3.69, 11.0, 9.98], [2.05, 13.97, 11.93], [8.79, 13.86, 4.63], [12.72, 4.74, 10.23], [6.41, 1.63, 5.0], [2.47, 2.31, 6.84], [2.81, 11.02, 4.15], [11.91, 8.23, 2.0], [8.73, 11.28, 7.28], [13.29, 1.25, 11.53], [5.15, 1.98, 12.04]]}}, "density": {"method": "The volume that VASP's r²SCAN+rVV10 gave after the learned potential's quench.", "known_error": "It was about 4% under the measured density in 32 chalcogenide glasses and films.", "g_per_cm3": 3.55}, "thermal_conductivity": {"method": "Calculated by the harmonic theory of Allen and Feldman, in r²SCAN+rVV10 without spin, by our plane-wave PAW DFT code. That relaxed the cell's atoms again at its volume, to 0.003 eV/Å, and found its force constants by perturbation theory, at 300 eV and Γ. They were interpolated to 4×4×4 wavevectors, with the long-ranged forces of the Born charges. A mode's diffusivity sums its couplings to the others by the heat flux, and we gave that sum's delta function a Gaussian's standard deviation of 0.51 meV, which is four spacings of the lower half of the modes. The modes have Bose–Einstein statistics, and the structure is frozen at every temperature. Anharmonicity, the long free paths of sound waves, any electrons' heat and a film's interfaces are left out.", "known_error": "It usually reads low, and it failed its check on changes. For about 35 chalcogenide glasses and films at room temperature, it gave a median of about 0.75 of the measured value, and 0.6 to 1.15 for eight in ten. Most bulk selenides read about 0.7, as did Ge₂Sb₂Te₅, the best-measured film, while one laboratory's films and two Te-rich glasses mostly read high. It followed the changes among bulk Ge–Ga–Se glasses, but among like tellurides it did worse than assuming none. Other temperatures are unchecked, and many such glasses soften or crystallise below 600 K.", "cautions": ["Some of these results are doubtful; see the notes after them."], "at_300_k_w_per_m_k": 0.151, "along_x_y_and_z_at_300_k_w_per_m_k": [0.126, 0.168, 0.159], "by_temperature_w_per_m_k": {"100 K": 0.131, "150 K": 0.141, "200 K": 0.147, "250 K": 0.149, "300 K": 0.151, "400 K": 0.153, "500 K": 0.154, "600 K": 0.154}, "notes_on_the_results": {"cautions": ["In this cell, some interpolated modes away from Γ are imaginary, and are left out."]}}, "dielectric_response": {"method": "Perturbation theory in r²SCAN+rVV10 by our DFT code, on one shifted k-point, with the ions' part from the harmonic modes at Γ. One soft mode can dominate that part in a cell.", "known_error": "These weren't checked against measurements, and defect levels in a quenched cell's gap can inflate them. In 99 chalcogenide cells the electronic constant was a median 6% above that of a method in VASP, and the static one 9%.", "electronic_dielectric_constant": 5.56, "static_dielectric_constant": 7.34, "mean_born_charges_e": {"As": 1.42, "Ge": 2.45, "S": -1.32, "Se": -0.93}}, "run_times": ["r²SCAN+rVV10 relaxation, perturbation theory with a field and Allen–Feldman sums in our DFT code (104 atoms): 988 s on 16 vCPUs (AMD EPYC)."]}